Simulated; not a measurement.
{"formula": "Ca2Co2Rh2IrB4", "space_group": "Fmmm", "property": "orbital make-up of the electronic states", "method": {"name": "r²SCAN, with Löwdin's projections of the states", "program": "our DFT code", "known_error": "In our tests on 61 crystals, our DFT code and VASP agreed within 0.05 eV on a centre and 1 point on a share nine times in ten, but another choice of orbitals often changes a share by 10 to 60% of itself, and typically moves a centre by 0.1 eV, or by 0.3 for an early metal's d and 0.7 for a metal's p."}, "notes": ["Our DFT code projects the states on free atoms' orbitals, made orthogonal by Löwdin's method, and our own script averages over energy, so counts and shares are approximate.", "A shell's centre is the mean energy of the middle 80% of its filled states, over all its element's atoms, and its marks are the means around their 10% and 90% points. Its count includes its share of the bonds, so a formally empty shell has one too.", "Energies are from the Fermi level, and states are counted down to −12 eV, or −17 for B 2p. A shell may have gaps between its marks, so its centre is a mean and needn't be a level. Weight in a distant band can pull a mark far out, and the centre too.", "Densities of states are of both spins, and are converged to about 5%, except beside narrow peaks and in dips. Those at the Fermi level are averaged over about 0.1 eV, so beside a steep edge they take in its tail.", "The rest of the states lies in shells that aren't named, such as most elements' outer s, or in no orbital, as between the atoms. Most metals' empty p shells aren't projected on, so their neighbours' counts and shares take in part of that weight.", "The empty d shell of Ca is projected on for the shares, and not for the counts.", "The d shell of Ca is wide enough to take in part of the neighbours' states, so its weight at the Fermi level can be too high.", "These states are calculated without spin–orbit coupling, which would split Ir 5d.", "The remaining notes are on the crystal's structure and ground state.", "r²SCAN puts the magnetic metals Cr, Fe and Co too low in energy beside many of their compounds, so one that has been made can seem unstable, most of all where that element is among its competing phases."], "structure": {"cell": {"a": 5.343, "b": 9.719, "c": 10.931}, "sites": [["Ca", "8i", 0, 0, 0.3561], ["Co", "8e", 0.25, 0.25, 0], ["Rh", "8f", 0.25, 0.25, 0.25], ["Ir", "4a", 0, 0, 0], ["B", "16m", 0, 0.1685, 0.1227]], "relaxed_in": "r²SCAN", "starting_structure": "a calculated one from the Open Quantum Materials Database"}, "values": {"filled_shells": {"Co 3d": {"electrons_per_atom": 7.9, "centre_eV": -1.7, "lower_mark_eV": -4.1, "upper_mark_eV": -0.6}, "Rh 4d": {"electrons_per_atom": 8.3, "centre_eV": -3.56, "lower_mark_eV": -6.4, "upper_mark_eV": -1.4}, "Ir 5d": {"electrons_per_atom": 8.0, "centre_eV": -3.29, "lower_mark_eV": -6.4, "upper_mark_eV": -1.2}, "B 2p": {"electrons_per_atom": 2.6, "centre_eV": -3.96, "lower_mark_eV": -6.4, "upper_mark_eV": -1.1}}, "states_at_the_fermi_level_per_eV_per_atom": 0.41, "mean_states_per_eV_per_atom_in_ranges_from_the_fermi_level": {"−1.5 to 0 eV": 0.84, "−0.3 to 0 eV": 0.43, "0 to 0.3 eV": 0.25, "0 to 1.5 eV": 0.28}, "shares_at_the_fermi_level_percent": {"Co 3d": 34, "B 2p": 32, "Rh 4d": 12, "Ca 3d": 8, "Ir 5d": 5, "the rest": 10}, "states_at_the_fermi_level_per_eV_per_atom_of_its_element": {"Ca 3d": 0.18, "Co 3d": 0.76, "Rh 4d": 0.27, "Ir 5d": 0.22, "B 2p": 0.35}}, "ground_state": {"method": "r²SCAN", "program": "our DFT code", "energy_above_hull_meV_per_atom": 41, "magnetic_order": "none"}, "notes_on_the_results": {"notes": ["Within 1.5 eV of the Fermi level the density of states, per eV and atom and averaged over about 0.1 eV, is highest (1.40) at −0.80 eV. It stays above half of that from −2.43 to −0.58 eV, which reaches beyond those 1.5 eV. Within 1.5 eV of the Fermi level it is lowest (0.073) at +0.40 eV."]}, "run_times": {"this_property": ["Our DFT code, r²SCAN single point with density of states, 2 runs (11 atoms, 8×8×8 k-mesh, 15×15×15 k-mesh for the density of states): 34 to 35 s each on 16 vCPUs (AMD EPYC).", "Of these, the runs added for the analysis of the shells (methods run: r²SCAN) used 9.1 vCPU-minutes.", "Of these, the runs added for the analysis of the Fermi level (methods run: r²SCAN) used 9.3 vCPU-minutes.", "A calculation may also rest on runs that weren't added for it."]}}